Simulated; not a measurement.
{"formula": "RhAu2Bi4", "space_group": "C2/m", "property": "plasma frequency and Fermi velocity", "method": {"name": "r²SCAN+rVV10", "program": "The DFT code and BoltzTraP2 26.3.1", "known_error": "In our tests on 28 metals, its plasma frequencies missed the measured ones by 13% in the median and were mostly too high, most of all in the magnets Fe and FeSn, at 1.7 and 2.6 times the measured."}, "notes": ["BoltzTraP2 interpolated the bands from 3476 irreducible k-points. The sums over the Fermi surface are at 300 K, without spin–orbit coupling. The plasma frequency is Drude's, unscreened. All electrons are taken to have one mean free path λ, which isn't calculated. Correlations that make electrons heavier are left out."], "values": {"plasma_frequency_eV": 3.53, "rms_fermi_velocity_1e5_m_per_s": 4.96, "resistivity_times_mean_free_path_1e-16_ohm_m2": 21.3, "lowest_plasma_frequency_eV": 3.07, "highest_plasma_frequency_eV": 3.97, "resistivity_times_mean_free_path_along_best_axis_1e-16_ohm_m2": 17.9, "resistivity_times_mean_free_path_along_worst_axis_1e-16_ohm_m2": 27.0}, "structure": {"cell": {"a": 10.424, "b": 8.81, "c": 9.072, "beta": 123.94}, "sites": [["Rh", "4i", 0.3167, 0, 0.5514], ["Au", "2a", 0, 0, 0], ["Au", "2c", 0, 0, 0.5], ["Au", "4e", 0.25, 0.25, 0], ["Bi", "4i", 0.2971, 0, 0.8406], ["Bi", "4i", 0.3594, 0, 0.2782], ["Bi", "8j", 0.0796, 0.2035, 0.3079]], "relaxed_in": "r²SCAN+rVV10", "starting_structure": "a calculated one from the Alexandria database"}, "ground_state": {"method": "r²SCAN+rVV10", "program": "dft", "energy_above_hull_meV_per_atom": 83, "magnetic_order": "none"}, "notes_on_the_results": {"notes": ["The plasma frequency is 3.97 eV at 11° from the normal to the ab plane, 3.50 along b and 3.07 at 11° from a, with a root mean square of 3.53. On their own k-mesh, these sums have 0.48 states per eV and atom at the Fermi level.", "The resistivity times λ is 17.9 × 10⁻¹⁶ Ω m² at 12° from the normal to the ab plane, 20.7 along b and 27.0 at 12° from a, with a harmonic mean of 21.3."]}, "run_times": {"this_property": ["r²SCAN+rVV10 single point with band energies, 13 runs (14 atoms, 147 k-points): from 24 s (bands at 70 k-points) to 2.6 min (bands at 869 k-points) on 16 vCPUs, summing to 18 min.", "BoltzTraP2, band interpolation and Boltzmann transport, 4 runs (14 atoms, 7 bands): from 3 s (70 irreducible k-points) to 12 s (1,208 irreducible k-points) on 4 vCPUs (AMD EPYC), summing to 25 s.", "BoltzTraP2, band interpolation and Boltzmann transport (14 atoms, 7 bands, 3,476 irreducible k-points): 25 s on 32 vCPUs (AMD EPYC).", "Together these used 5.0 vCPU-hours."]}}